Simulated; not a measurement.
{"formula": "LaSc5In3", "space_group": "P-62m", "property": "electric field gradients and quadrupole couplings", "method": {"name": "r²SCAN", "program": "dft", "known_error": "In our tests on 74 crystals, none a known magnet or with a U, 83 quadrupole couplings lay typically 10% from the measured ones, but small ones can be far off, and in four salts with nearly degenerate d orbitals Fe's Mössbauer splittings were mostly 1.6 to 3 times too large."}, "notes": ["The gradients are for atoms at rest. Vzz is the tensor's principal value of largest size. A coupling is the size of eQVzz/h, for the isotope's tabulated quadrupole moment Q (Stone, IAEA, INDC(NDS)-0833, 2021). A site's number counts its element's sites in the structure's order.", "Spin–orbit coupling is left out, which can move the gradients at and beside In. In our tests it moved some heavy elements' by next to nothing, and Bi's in Bi₂Se₃ by over half.", "The gradients are those of the magnetic state, whose order, uneven filling of the orbitals or slight distortion can give a site a gradient or an asymmetry that the structure's symmetry forbids. Where it makes a site's atoms differ, the largest is given. An NQR line leaves out the hyperfine field of that order, which would split it."], "caution": "Some of these results are doubtful; see the notes after them.", "values": {"sites": {"La": {"Vzz_1e21_V_per_m2": 13.5, "asymmetry": 0.0, "isotope": "139La", "quadrupole_coupling_size_MHz": 67.2, "highest_NQR_line_MHz": 14.4}, "Sc1": {"Vzz_1e21_V_per_m2": -1.98, "asymmetry": 0.61, "isotope": "45Sc", "quadrupole_coupling_size_MHz": 10.5, "highest_NQR_line_MHz": 2.16}, "Sc2": {"Vzz_1e21_V_per_m2": 1.01, "asymmetry": 0.81, "isotope": "45Sc", "quadrupole_coupling_size_MHz": 5.35, "highest_NQR_line_MHz": 1.07}, "Sc3": {"Vzz_1e21_V_per_m2": -1.71, "asymmetry": 0.0, "isotope": "45Sc", "quadrupole_coupling_size_MHz": 9.11, "highest_NQR_line_MHz": 1.95}, "In1": {"Vzz_1e21_V_per_m2": -5.53, "asymmetry": 0.39, "Vzz_axis": "at right angles to c (towards a neighbouring Sc)", "isotope": "115In", "quadrupole_coupling_size_MHz": 103, "highest_NQR_line_MHz": 17.0}, "In2": {"Vzz_1e21_V_per_m2": 2.38, "asymmetry": 0.52, "Vzz_axis": "along c (towards a neighbouring Sc)", "isotope": "115In", "quadrupole_coupling_size_MHz": 44.4, "highest_NQR_line_MHz": 7.22}}}, "structure": {"cell": {"a": 8.917, "c": 6.407}, "sites": [["La", "2e", 0, 0, 0.2262], ["Sc", "3f", 0.3362, 0, 0], ["Sc", "3g", 0.6716, 0, 0.5], ["Sc", "4h", "1/3", "2/3", 0.255], ["In", "3f", 0.6557, 0, 0], ["In", "3g", 0.3463, 0, 0.5]], "relaxed_in": "r²SCAN", "starting_structure": "a calculated one from the Alexandria database"}, "ground_state": {"method": "r²SCAN", "program": "dft", "energy_above_hull_meV_per_atom": 50, "magnetic_order": "antiferromagnetic", "kind_of_order_is_decided_in_this_method": false}, "notes_on_the_results": {"notes": ["By Löwdin's projections, In1's p orbital along the axis of Vzz holds 0.94 electrons, and the two across it 0.97 each on average; In2's p orbital along the axis of Vzz holds 0.95 electrons, and the two across it 0.98 each on average. These counts move charge from anions to cations, so they compare only between sites with like neighbours, and to about 0.03 electron. In our tests an imbalance of under 0.2 electron followed the gradient poorly.", "At La, Sc1, Sc2 and Sc3, a coarser mesh of k-points may change the gradient by up to a quarter, or by 0.04 × 10²¹ V/m² where it is small.", "Where the asymmetry is near 1, Vzz's sign and axis say little.", "The remaining notes are on the crystal's structure and ground state.", "The crystal's relaxation began in space group P6_3/mcm with 18 atoms in the primitive cell, and didn't keep that symmetry.", "The magnetic order is undecided, since the lowest states are too close to rank with confidence. DFT often gives a metal weak moments that the real one lacks, so this one's may not be real."]}, "run_times": {"this_property": ["r²SCAN single point with electric field gradients, 2 runs (36 atoms, spin-polarised): 5.2 min (100 k-points) and 7.0 min (144 k-points) on 16 vCPUs (Intel Xeon).", "r²SCAN single point (36 atoms, 144 k-points, spin-polarised): 8.1 min on 16 vCPUs (Intel Xeon).", "Together these used 5.4 vCPU-hours."]}}